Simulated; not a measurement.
{"series": "the passivants of one O vacancy (at O124, a vacancy of O) in a stack of amorphous HfO₂ on monolayer MoS₂, by the passivant", "what_changes": "the passivant", "about": "These values are gathered from the members' own records, and the series may have further members that aren't given here. A pair of members is compared in the methods that have both. The methods disagree on it if two put it in opposite orders, each by more than any stated margin, and it's otherwise too close to tell if one is within that margin. Signs are counted likewise. A percentage is null where the mean size is within the margin. Agreement between methods doesn't show that they're right.", "quantities": [{"quantity": "the binding energy against the free atoms or radicals, in eV, with the Fermi level at mid-gap in monolayer MoS₂", "methods_and_checks": ["Plane-wave PAW DFT, with waves that fade out about a cutoff of 510 eV and end at 561, the one k-point (¼, ¼, ¼) and 0.01 eV of Gaussian smearing. The meta-GGA r²SCAN and the screened hybrid HSE06 each relaxed all the atoms, at a fixed lattice. In this stack r²SCAN has rVV10 and HSE06 has D3(BJ), and the others have no dispersion. In the model that corrects for periodic images, the sheet has its bulk crystal's permittivities over one layer's spacing, and a further 0.6 Å of vacuum, with smoothed edges, parts it from the insulator on each side. That width was fitted to the far atoms' potentials in 58 charged states of such stacks with glasses, and in five with h-BN. The learned potential PET-MAD proposed the forms. Each defect is in its lowest held charge, and a group such as OH is whole unless a note says otherwise. A layer's band edges are calculated apart, in the same functional on a k-mesh, and lined up by the potential at its inner atoms. They are the bulk material's, and lack a thin layer's confinement, though a monolayer's are those of the lone sheet. A crystal's have r²SCAN's shift from spin–orbit coupling, which nothing else has, and a glass's lie in the tails of its bands. Against 10 measured activation energies of H₂'s reaction with dangling bonds and of the H's loss, with zero-point terms, HSE06 was 0.35 eV off on average (16% of their size). That missed our marks, but beat predicting no change between like cases. The others' mean misses were: HISS 0.36 eV (17%), r²SCAN 0.39 eV (18%). At the Si and Ge of a channel, its barriers counted from H₂ in the gas were on average 0.33 eV too low (21%), and its energies to free an H atom 0.48 eV too high (18%). Some of the measured barriers count from H₂ dissolved in the oxide, which could move that first error by 0.1 eV (6%) either way. Those are all in Si, SiGe, SiC or SiO₂, and no other material's, passivant's or step's energy was checked. r²SCAN's anharmonic X–H stretches were on average 2.6% from 12 measured ones, some of them on free surfaces. That failed our check, as it did no better between like cases than predicting no change. Against 10 measured levels of dangling bonds at Si and SiC under SiO₂, HSE06 was 0.58 eV off on average (28% of the gap). That failed our check, as it did no better between like cases than predicting no change. On Si its +1/0 levels were on average 0.31 eV too low (28%), and its 0/−1 levels 0.13 eV too high (12%). On SiC those of a C adatom over a second-layer C, which may not be the measured centre, were 2.01 eV too high (62%). Against 46 measured levels of main-group defects in bulk crystals, placed in the middle of such stacks' channels, HSE06 gave a value for 43, and was 0.13 eV off on average (7% of the gap). That missed our marks, but beat predicting no change between like cases. Against 24 measured levels of transition metals placed likewise, HSE06 was 0.18 eV off on average (13% of the gap). That passed our check. Against 9 measured levels in insulators, which are less surely assigned, HSE06 gave a value for 7, and was 0.54 eV off on average (8% of the insulator's calculated gap), mostly too low. That missed our marks, but beat predicting no change between like cases. Against 36 measured valence offsets at insulators, HSE06 was 0.73 eV off on average (36% of their size), mostly too low. That missed our marks, but beat predicting no change between like cases. HSE06's isotropic hyperfine couplings were a median of 22% from 9 measured ones. That missed our marks, but beat predicting no change between like cases."], "members": [{"member": "2 H", "note": "At mid-gap HSE06 has the charge +2 when bare, and +4 with the passivant. In HSE06's charge +4 the passivant has left the vacancy's neighbours, and bonds only to O178 and O95. That charge's energies and levels are those of the open vacancy with the passivant beside it. Bare: In charge +2 the atoms ended in different forms in HSE06 and r²SCAN, so part of their difference is one of structure.", "HSE06": 6.59, "HISS": 6.64, "r²SCAN": 6.17}, {"member": "F", "note": "At mid-gap HSE06 has the charge +2 when bare, and +1 with the passivant. Bare: In charge +2 the atoms ended in different forms in HSE06 and r²SCAN, so part of their difference is one of structure.", "HSE06": 4.56, "HISS": 4.45, "r²SCAN": 5.05}, {"member": "H", "note": "At mid-gap HSE06 has the charge +2 when bare, and +3 with the passivant. In HSE06's charge +3 the passivant has left the vacancy's neighbours, and bonds only to O160. That charge's energies and levels are those of the open vacancy with the passivant beside it. Bare: In charge +2 the atoms ended in different forms in HSE06 and r²SCAN, so part of their difference is one of structure. With the passivant: In HSE06's charge +3 the stack has rebonded well beyond the defect, and an atom over 5 Å away has moved by over 1 Å. Its energy and levels include that rearrangement."}]}, {"quantity": "the energy that passivation takes up, in eV, with atoms exchanged with their elements and the Fermi level at mid-gap in monolayer MoS₂", "methods_and_checks": ["Plane-wave PAW DFT, with waves that fade out about a cutoff of 510 eV and end at 561, the one k-point (¼, ¼, ¼) and 0.01 eV of Gaussian smearing. The meta-GGA r²SCAN and the screened hybrid HSE06 each relaxed all the atoms, at a fixed lattice. In this stack r²SCAN has rVV10 and HSE06 has D3(BJ), and the others have no dispersion. In the model that corrects for periodic images, the sheet has its bulk crystal's permittivities over one layer's spacing, and a further 0.6 Å of vacuum, with smoothed edges, parts it from the insulator on each side. That width was fitted to the far atoms' potentials in 58 charged states of such stacks with glasses, and in five with h-BN. The learned potential PET-MAD proposed the forms. Each defect is in its lowest held charge, and a group such as OH is whole unless a note says otherwise. A layer's band edges are calculated apart, in the same functional on a k-mesh, and lined up by the potential at its inner atoms. They are the bulk material's, and lack a thin layer's confinement, though a monolayer's are those of the lone sheet. A crystal's have r²SCAN's shift from spin–orbit coupling, which nothing else has, and a glass's lie in the tails of its bands. Against 10 measured activation energies of H₂'s reaction with dangling bonds and of the H's loss, with zero-point terms, HSE06 was 0.35 eV off on average (16% of their size). That missed our marks, but beat predicting no change between like cases. The others' mean misses were: HISS 0.36 eV (17%), r²SCAN 0.39 eV (18%). At the Si and Ge of a channel, its barriers counted from H₂ in the gas were on average 0.33 eV too low (21%), and its energies to free an H atom 0.48 eV too high (18%). Some of the measured barriers count from H₂ dissolved in the oxide, which could move that first error by 0.1 eV (6%) either way. Those are all in Si, SiGe, SiC or SiO₂, and no other material's, passivant's or step's energy was checked. r²SCAN's anharmonic X–H stretches were on average 2.6% from 12 measured ones, some of them on free surfaces. That failed our check, as it did no better between like cases than predicting no change. Against 10 measured levels of dangling bonds at Si and SiC under SiO₂, HSE06 was 0.58 eV off on average (28% of the gap). That failed our check, as it did no better between like cases than predicting no change. On Si its +1/0 levels were on average 0.31 eV too low (28%), and its 0/−1 levels 0.13 eV too high (12%). On SiC those of a C adatom over a second-layer C, which may not be the measured centre, were 2.01 eV too high (62%). Against 46 measured levels of main-group defects in bulk crystals, placed in the middle of such stacks' channels, HSE06 gave a value for 43, and was 0.13 eV off on average (7% of the gap). That missed our marks, but beat predicting no change between like cases. Against 24 measured levels of transition metals placed likewise, HSE06 was 0.18 eV off on average (13% of the gap). That passed our check. Against 9 measured levels in insulators, which are less surely assigned, HSE06 gave a value for 7, and was 0.54 eV off on average (8% of the insulator's calculated gap), mostly too low. That missed our marks, but beat predicting no change between like cases. Against 36 measured valence offsets at insulators, HSE06 was 0.73 eV off on average (36% of their size), mostly too low. That missed our marks, but beat predicting no change between like cases. HSE06's isotropic hyperfine couplings were a median of 22% from 9 measured ones. That missed our marks, but beat predicting no change between like cases."], "members": [{"member": "2 H", "note": "At mid-gap HSE06 has the charge +2 when bare, and +4 with the passivant. In HSE06's charge +4 the passivant has left the vacancy's neighbours, and bonds only to O178 and O95. That charge's energies and levels are those of the open vacancy with the passivant beside it. Bare: In charge +2 the atoms ended in different forms in HSE06 and r²SCAN, so part of their difference is one of structure.", "HSE06": -2.06, "HISS": -2.12, "r²SCAN": -1.5}, {"member": "F", "note": "At mid-gap HSE06 has the charge +2 when bare, and +1 with the passivant. Bare: In charge +2 the atoms ended in different forms in HSE06 and r²SCAN, so part of their difference is one of structure.", "HSE06": -3.78, "HISS": -3.8, "r²SCAN": -4.18}, {"member": "H", "note": "At mid-gap HSE06 has the charge +2 when bare, and +3 with the passivant. In HSE06's charge +3 the passivant has left the vacancy's neighbours, and bonds only to O160. That charge's energies and levels are those of the open vacancy with the passivant beside it. Bare: In charge +2 the atoms ended in different forms in HSE06 and r²SCAN, so part of their difference is one of structure. With the passivant: In HSE06's charge +3 the stack has rebonded well beyond the defect, and an atom over 5 Å away has moved by over 1 Å. Its energy and levels include that rearrangement."}]}]}